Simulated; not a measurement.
{"formula": "Ca2Pd3AuGa4", "space_group": "P-4m2", "property": "plasma frequency and Fermi velocity", "method": {"name": "r²SCAN", "program": "The DFT code and BoltzTraP2 26.3.1", "known_error": "In our tests on 28 metals, its plasma frequencies missed the measured ones by 13% in the median and were mostly too high, most of all in the magnets Fe and FeSn, at 1.7 and 2.6 times the measured."}, "notes": ["BoltzTraP2 interpolated the bands from 276 irreducible k-points. The sums over the Fermi surface are at 300 K, without spin–orbit coupling. The plasma frequency is Drude's, unscreened. All electrons are taken to have one mean free path λ, which isn't calculated. Correlations that make electrons heavier are left out."], "values": {"plasma_frequency_eV": 5.2, "rms_fermi_velocity_1e5_m_per_s": 6.4, "resistivity_times_mean_free_path_1e-16_ohm_m2": 12.3, "lowest_plasma_frequency_eV": 4.21, "highest_plasma_frequency_eV": 5.63, "resistivity_times_mean_free_path_along_best_axis_1e-16_ohm_m2": 10.3, "resistivity_times_mean_free_path_along_worst_axis_1e-16_ohm_m2": 20.6}, "structure": {"cell": {"a": 4.324, "c": 10.275}, "sites": [["Ca", "2g", 0, 0.5, 0.2506], ["Pd", "1a", 0, 0, 0], ["Pd", "2g", 0, 0.5, 0.6287], ["Au", "1b", 0.5, 0.5, 0], ["Ga", "1c", 0.5, 0.5, 0.5], ["Ga", "1d", 0, 0, 0.5], ["Ga", "2g", 0, 0.5, 0.8679]], "relaxed_in": "r²SCAN", "starting_structure": "a calculated one from the Alexandria database"}, "ground_state": {"method": "r²SCAN", "program": "dft", "energy_above_hull_meV_per_atom": 45, "magnetic_order": "none"}, "notes_on_the_results": {"notes": ["The plasma frequency is 5.63 eV in the ab plane and 4.21 along c, with a root mean square of 5.20. On their own k-mesh, these sums have 0.49 states per eV and atom at the Fermi level.", "The resistivity times λ is 10.3 × 10⁻¹⁶ Ω m² in the ab plane and 20.6 along c, with a harmonic mean of 12.3."]}, "run_times": {"this_property": ["r²SCAN single point with band energies (10 atoms, 256 k-points, bands at 50 k-points): 32 s on 4 vCPUs (AMD EPYC).", "r²SCAN single point with band energies, 4 runs (10 atoms, 256 k-points): from 19 s (bands at 126 k-points) to 50 s (bands at 320 k-points) on 16 vCPUs, summing to 2.2 min.", "BoltzTraP2, band interpolation and Boltzmann transport, 3 runs (10 atoms, 10 bands): from 16 s (50 irreducible k-points) to 19 s (276 irreducible k-points) on 4 vCPUs (AMD EPYC), summing to 51 s.", "Together these used 40 vCPU-minutes."]}}